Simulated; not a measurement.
{"formula": "Ba4RhO", "space_group": "Cmcm", "property": "electric field gradients and quadrupole couplings", "method": {"name": "r²SCAN", "program": "dft", "known_error": "In our tests on 74 crystals, 83 quadrupole couplings of various elements lay typically 10% from the measured ones, and within 25% four times in five, though small ones can be far off."}, "notes": ["The gradients are for atoms at rest. Vzz is the tensor's principal value of largest size. A coupling is the size of eQVzz/h, for the isotope's tabulated quadrupole moment Q (Stone, IAEA, INDC(NDS)-0833, 2021). A site's number counts its element's sites in the structure's order."], "caution": "Some of these results are doubtful; see the notes after them.", "values": {"sites": {"Ba1": {"Vzz_1e21_V_per_m2": -17.8, "asymmetry": 0.15, "isotope": "137Ba", "quadrupole_coupling_size_MHz": 101, "highest_NQR_line_MHz": 50.8}, "Ba2": {"Vzz_1e21_V_per_m2": -7.07, "asymmetry": 0.97, "isotope": "137Ba", "quadrupole_coupling_size_MHz": 40.3, "highest_NQR_line_MHz": 23.1}, "Rh": {"Vzz_1e21_V_per_m2": -5.09, "asymmetry": 0.68}, "O": {"Vzz_1e21_V_per_m2": -1.17, "asymmetry": 0.14, "Vzz_axis": "along b", "isotope": "17O", "quadrupole_coupling_size_MHz": 0.725, "highest_NQR_line_MHz": 0.217}}}, "structure": {"cell": {"a": 10.803, "b": 7.853, "c": 10.895}, "sites": [["Ba", "8f", 0, 0.2082, 0.0696], ["Ba", "8g", 0.179, 0.6117, 0.25], ["Rh", "4c", 0, 0.9278, 0.25], ["O", "4c", 0, 0.4143, 0.25]], "relaxed_in": "r²SCAN", "starting_structure": "a calculated one from the Alexandria database"}, "ground_state": {"method": "r²SCAN", "program": "dft", "energy_above_hull_meV_per_atom": 106, "magnetic_order": "none"}, "notes_on_the_results": {"notes": ["By Löwdin's projections, O's p orbital along the axis of Vzz holds 1.66 electrons, and the two across it 1.64 each on average. These counts move charge from anions to cations, so they compare only between sites with like neighbours, and to about 0.03 electron. In our tests an imbalance of under 0.2 electron followed the gradient poorly.", "At Ba1, Ba2 and Rh, a coarser mesh of k-points may change the gradient by up to a quarter, or by 0.04 × 10²¹ V/m² where it is small.", "Where the asymmetry is near 1, Vzz's sign and axis say little.", "The remaining notes are on the crystal's structure and ground state.", "Another structure of this formula, one from Alexandria in space group P2/m, lies 37 meV per atom below the crystal."]}, "run_times": {"this_property": ["r²SCAN single point with electric field gradients, 2 runs (12 atoms): 17 s (240 k-points) and 19 s (384 k-points) on 16 vCPUs (Intel Xeon).", "r²SCAN single point (12 atoms, 240 k-points): 33 s on 16 vCPUs (Intel Xeon).", "Together these used 18 vCPU-minutes."]}}